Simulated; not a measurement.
{"formula": "InSe", "space_group": "C2/m", "property": "band gap under pressure", "method": {"name": "r²SCAN+rVV10, from cells of slightly less and more volume with the shape and atoms relaxed, at 0 K", "program": "dft", "known_error": "In our tests of r²SCAN on nine mostly stiff crystals without moments, the gap's dE/d ln V was on average 1.0 eV from the measured one and its dE/dP 7 meV per GPa, though a soft crystal's error per GPa can be many times that."}, "notes": ["Its molecules, chains or layers are only weakly bound to one another, so the modulus, and any slope per GPa, is rough.", "The remaining notes are on the crystal's structure and ground state.", "The gap in r²SCAN+rVV10 is typically 20 to 30% too narrow, by our tests."], "caution": "The crystal's structure or ground state is in some doubt; see the notes after the results.", "structure": {"cell": {"a": 11.752, "b": 4.106, "c": 4.711, "beta": 110.35}, "sites": [["In", "4i", 0.1131, 0, 0.4644], ["Se", "4i", 0.3424, 0, 0.8506]], "relaxed_in": "r²SCAN+rVV10", "starting_structure": "a calculated one from the Materials Project"}, "values": {"gap_slope_with_pressure_meV_per_GPa": -276, "gap_slope_with_log_volume_eV": 5.59, "least_direct_gap_slope_with_log_volume_eV": 2.93, "hydrostatic_bulk_modulus_GPa": 20.2}, "measured": ["Measured: bulk modulus 44 GPa (equation-of-state fit)."], "ground_state": {"method": "r²SCAN+rVV10", "program": "dft", "energy_above_hull_meV_per_atom": 14, "band_gap_eV": 1.26, "magnetic_order": "none"}, "notes_on_the_results": {"notes": ["With 2% less and more volume (steps of 0.02 in ln V), and the shape and atoms relaxed, the pressure changes by +0.44 and −0.37 GPa, which is a bulk modulus of 20.2 GPa. Each 1% of volume changes a by −0.12%, b by 0.01% and c by 1.05%, and the angles too.", "The r²SCAN+rVV10 gap changes by −114 meV when squeezed and by +110 meV when stretched, so dE/d ln V is 5.59 eV and dE/dP is −276.3 meV per GPa.", "The least direct gap changes by −57 meV when squeezed and by +60 meV when stretched, so its dE/d ln V is 2.93 eV and its dE/dP is −144.8 meV per GPa.", "The remaining notes are on the crystal's structure and ground state.", "The crystal lies 14 meV per atom above another structure of this formula, one from the Materials Project in space group R3m."]}, "run_times": {"this_property": ["r²SCAN+rVV10 relaxation in a fixed cell, 7 runs (4 atoms, 360 k-points): from 7 s (1 step) to 46 s (4 steps) on 16 vCPUs, summing to 3.6 min.", "r²SCAN+rVV10 single point with band energies, 3 runs (4 atoms, 100 k-points): from 8 s (bands at 71 k-points) to 10 s (bands at 90 k-points) on 4 vCPUs, summing to 28 s.", "Together these used 60 vCPU-minutes."]}}